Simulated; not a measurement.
{"formula": "Cs3NaNp2Se6", "space_group": "C2/m", "property": "refractive index and optical absorption", "method": {"name": "r²SCAN+rVV10 by independent particles, moved to HSE06's gap, without excitons, local fields, phonons or spin–orbit coupling", "program": "dft", "known_error": "We have no test on magnets, and in our tests on 54 other crystals with direct gaps over 1.2 eV, it missed the refractive index measured below the gap by 3% on average."}, "notes": ["In a magnet one shift for all transitions is crude, and those within an ion's own shell, which colour many such crystals, are missing. With Np, spin–orbit coupling could lower the edge by anything from almost nothing to about 1.2 eV, and no value from this spectrum is corrected for that. If p, d or f levels of Np form a band edge, spin–orbit coupling mixes them, which can brighten a weak or forbidden transition, though not one that parity forbids, and can shrink the spread between polarisations. r²SCAN+rVV10 misplaces the f levels of Np, so the transitions from or to them are unreliable.", "Spin–orbit coupling, which is left out, splits a partly filled f shell, and may change the gap and this spectrum markedly.", "The onsets share the error of HSE06's gap. We have no test on such magnets, and in our tests on four magnetic dioxides of actinides HSE06 missed the measured gap by 0.3 eV on average.", "The remaining notes are on the crystal's structure and ground state.", "A partly filled 5f shell has several states in r²SCAN, and a calculation can end in one that is up to 0.1 eV per atom above the lowest, with another gap and another ranking of the magnetic orders.", "The ground state's moments on neptunium are the spins alone, without the orbital moments that spin–orbit coupling brings. The real moments on neptunium, and their order, may be quite different, or they may vanish.", "r²SCAN puts the filled 5f levels of neptunium too high and the empty ones too low, so the real gap may be much wider than r²SCAN's.", "With spin–orbit coupling a gap in r²SCAN+rVV10 is usually too narrow, so it needn't be nearer the real one than the gap without.", "r²SCAN+rVV10 can choose the wrong magnetic order, or give one to a crystal that really has none."], "caution": "The crystal's structure or ground state is in some doubt; see the notes after the results.", "structure": {"cell": {"a": 7.426, "b": 12.865, "c": 8.618, "beta": 106.46}, "sites": [["Cs", "2a", 0, 0, 0], ["Cs", "4g", 0, 0.3451, 0], ["Na", "2d", 0, 0.5, 0.5], ["Np", "4h", 0, 0.1675, 0.5], ["Se", "4i", 0.205, 0, 0.6823], ["Se", "8j", 0.2425, 0.3204, 0.6899]], "relaxed_in": "r²SCAN+rVV10", "starting_structure": "a calculated one from the Alexandria database"}, "values": {"refractive_index_at_long_wavelengths": 2.25, "electronic_permittivity": 5.07, "refractive_index_at_589_nm": 2.44, "refractive_index_at_589_nm_by_polarisation": {"perpendicular to the ab plane": 2.3, "at 38° from b": 2.49, "at 38° from a": 2.51}, "birefringence_at_long_wavelengths": 0.11, "birefringence_at_589_nm": 0.208, "abbe_number": null, "onset_of_direct_absorption_at_1_per_μm_eV": 2.41, "onset_above_band_gap_eV": 0.1, "onset_of_direct_absorption_at_10_per_μm_eV": 2.92, "direct_absorption_at_589_nm_per_μm": 0, "efficiency_of_an_ideal_solar_cell_0.5_μm_thick_by_direct_absorption_percent": 14.1}, "ground_state": {"method": "r²SCAN+rVV10", "program": "dft", "energy_above_hull_meV_per_atom": 0, "magnetic_order": "antiferromagnetic"}, "notes_on_the_results": {"notes": ["Every transition is moved up by 1.12 eV, which makes the least direct gap 2.33 eV, as in HSE06. That is also its band gap, to within 0.02 eV.", "The transition across r²SCAN+rVV10's least direct gap is forbidden or nearly so: its Kane energy 2|p|²/m is under 0.01 eV. The first transition at that point whose mean Kane energy is 1 eV or more lies 2.30 eV higher.", "Some polarisation reaches 1 per μm at 2.33 eV, and at 2.52 eV all of them do, a spread of 0.19 eV. The first polarisation lies at 26° from b and the last nearly perpendicular to the ab plane, 82° apart. In between, the strongest absorption falls back to 0.76 per μm, at 2.40 eV.", "Up to 9 eV, the mean ε₂, smoothed by 0.1 eV, has peaks of 5.1 at 5.3 eV and 6.5 at 8.2 eV.", "The mean index rises by 0.1510 from 656 to 486 nm, for an Abbe number of 9.5, which doesn't count, since the crystal absorbs at or near those wavelengths.", "Sunlight (AM1.5G) offers 8.8 mA/cm² above the band gap of 2.31 eV, of which a film 500 nm thick on a mirror, with no reflection at its front, absorbs 7.7. With only the radiative loss of a perfect absorber with that gap, a film's efficiency would be 14.1%.", "The remaining notes are on the crystal's structure and ground state.", "The ground state's band edges weren't searched for again with spin–orbit coupling, so its gap with that may be too wide."]}, "run_times": {"this_property": ["HSE06 single point with band energies, 2 runs (24 atoms, 12 k-points, bands at 7 k-points, spin-polarised): 24 to 67 min each on 32 vCPUs (Intel Xeon).", "PBEsol+U single point, 2 runs (24 atoms, 4 k-points, spin-polarised): 36 s to 7.9 min each on 4 vCPUs (Intel Xeon).", "PBEsol+U search for the lowest filling of the orbitals (24 atoms, 4 k-points, spin-polarised, light settings): 16 min on 4 vCPUs (Intel Xeon).", "r²SCAN+rVV10 single point with independent-particle optics, with its SCF unconverged, 2 runs (24 atoms, 60 k-points, spin-polarised): 4.2 min (184 empty bands) and 9.4 min (1 k-point for the optics, 87 empty bands) on 16 vCPUs.", "r²SCAN+rVV10 single point with independent-particle optics, 2 runs (24 atoms, 60 k-points, spin-polarised): 17 min (1 k-point for the optics, 87 empty bands) and 65 min (184 empty bands, k·p interpolation between the k-points) on 32 vCPUs (Intel Xeon).", "Together these used 97 vCPU-hours."]}}